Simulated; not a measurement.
{"material": "amorphous Al₅₇Ge₃₁Y₁₂ oxide", "family": "silicate glasses and oxynitrides", "design": {"base": "Al", "second": "Y", "second_percent": 12, "third": "Ge", "third_percent": 31, "fourth": null, "fourth_percent": 0, "nitrogen": 0}, "nominal_atomic_percent": {"Al": 21.47, "Ge": 11.68, "O": 62.34, "Y": 4.52}, "method": "One cell of this glass, which learned potentials quenched from the melt and DFT then relaxed. One cell's values scatter about the glass's. Springs kept the hot anions from pairing. So fast a quench leaves more disorder than a real glass has, and the composition may really crystallise or unmix. VASP then calculated the cells in r²SCAN+rVV10 at one k-point, without spin. A cell counts as relaxed if no force is over 0.15 eV/Å. A learned potential proposes how the ions follow a strain or a field, and directions in which it slides are pinned. That can leave one cell's modulus a fifth too high. The moduli are Voigt's averages, an upper bound. Neighbours are counted within 1.32 times the cation's usual distance to its three nearest anions, and their means are over the cations. The mean bond length averages each kind of bond's median. The formation energy is from the elements' crystals and molecules, whose runs had their own cutoff and k-meshes, with no correction. The electrons' responses are plain r²SCAN's. The spectrum is of independent electrons on a finer mesh, with the empty bands raised by HSE06's shift. Tauc's line is fitted where α is 30,000 to 200,000 per cm, and no gap is given where it ends well below the cells' lowest transitions. The index is at 633 nm, from ε∞ in a finite field, with that spectrum's dispersion.", "check_against_measurements": {"summary": "Against measurements on dense films and bulk glasses of oxides and oxynitrides, this method's mean error, and its root-mean-square error in a change, were: density 1% low and 5% (45 cases); Young's modulus 18% low and 21% (29 cases); index 1% high and 3% (34 cases); dielectric constant κ 3% low and 37% (76 cases); Tauc gap 13% low and 23% (31 cases, and 1 with no value). Over amorphous materials of all sorts, they were 1% high and 2% for 50 bond lengths, and 1% high and 13% for 53 coordination numbers. No formation energy or thermal conductivity was compared.", "properties": {"density": {"bar": "met", "least_change_taken_as_resolved": "12%"}, "Young's modulus": {"bar": "missed, with an error in a change of 21% (23% among films), against a bar of 11% and 64% for predicting no change", "least_change_taken_as_resolved": "26%"}, "refractive index": {"bar": "missed, with an error in a change of 4.1% among films, against a bar of 3.5% and 19% for predicting no change", "least_change_taken_as_resolved": "7%"}, "dielectric constant κ": {"bar": "missed, with an error in a change of 37% (45% among films), against a bar of 15% and 90% for predicting no change", "least_change_taken_as_resolved": "57%"}, "Tauc gap": {"bar": "missed, with an error in a change of 23%, against a bar of 9% and 39% for predicting no change", "least_change_taken_as_resolved": "26%"}, "mean bond length": {"bar": "missed, with an error in a change of 2.7% among films, against a bar of 2% and 22% for predicting no change", "least_change_taken_as_resolved": "4%"}, "mean coordination number": {"bar": "missed, with an error in a change of 13% (15% among films), against a bar of 10% and 69% for predicting no change", "least_change_taken_as_resolved": "17%"}}}, "atoms_in_the_cell": {"Al": 22, "Ge": 12, "O": 63, "Y": 4}, "density_g_per_cm3": 4.13, "youngs_modulus_gpa": 143.574, "mean_coordination": 5.0, "mean_bond_length_angstrom": 1.889, "formation_energy_ev_per_atom": -2.769, "static_dielectric_constant": 10.089, "refractive_index": 1.776, "tauc_gap_ev": 4.632, "bulk_modulus_gpa": 105.391, "shear_modulus_gpa": 56.394, "electronic_dielectric_constant": 3.094, "hse06_gap_between_levels_at_gamma_ev": 4.671, "failures": [], "structure_from_the_learned_potential": {"cubic_cell_side_angstrom": 10.463, "positions_angstrom": {"Al": [[3.054, 2.705, 10.355], [3.936, 4.814, 1.618], [5.377, 1.701, 5.665], [5.697, 8.468, 7.984], [4.201, 3.685, 7.939], [3.102, 1.043, 7.825], [8.186, 6.998, 9.739], [0.662, 6.102, 9.022], [6.105, 4.16, 9.978], [2.749, 8.116, 7.631], [1.744, 6.81, 1.767], [3.972, 10.256, 10.369], [9.306, 3.053, 10.068], [8.958, 10.412, 0.933], [6.605, 9.359, 0.031], [4.509, 8.68, 2.146], [3.691, 4.034, 4.642], [1.169, 2.02, 5.323], [1.232, 8.683, 10.363], [4.156, 7.209, 10.399], [6.34, 4.171, 3.544], [9.261, 6.925, 6.909]], "Ge": [[6.473, 5.558, 6.779], [1.222, 9.69, 3.08], [7.82, 9.856, 6.217], [8.238, 2.005, 5.015], [0.423, 1.633, 1.848], [7.515, 7.751, 2.573], [0.581, 4.273, 1.925], [1.815, 5.373, 6.145], [0.879, 3.16, 8.075], [3.177, 9.718, 5.262], [7.835, 5.205, 1.325], [10.235, 7.12, 4.096]], "O": [[3.755, 3.016, 1.484], [5.854, 8.11, 3.276], [2.949, 1.026, 9.615], [10.212, 2.052, 8.844], [0.054, 4.458, 9.037], [4.186, 7.624, 8.596], [3.248, 9.219, 3.435], [3.535, 7.077, 1.864], [9.454, 4.387, 0.994], [7.671, 9.28, 1.611], [4.707, 10.417, 1.5], [2.552, 2.716, 4.474], [5.717, 4.629, 8.056], [1.105, 8.475, 1.763], [1.827, 6.345, 7.642], [2.137, 5.049, 1.675], [3.169, 7.993, 5.836], [4.591, 4.94, 3.251], [9.019, 8.604, 6.526], [10.098, 0.109, 2.585], [0.285, 6.049, 2.762], [0.304, 2.969, 3.064], [4.539, 0.356, 4.915], [8.653, 7.828, 3.918], [5.113, 2.819, 4.3], [3.032, 8.822, 0.081], [0.877, 3.878, 6.423], [8.486, 6.989, 1.088], [8.156, 5.621, 6.973], [4.824, 2.926, 9.554], [1.205, 2.886, 0.665], [10.232, 9.726, 10.295], [1.548, 1.563, 7.137], [6.942, 2.208, 6.288], [5.504, 8.098, 0.69], [5.838, 7.199, 6.63], [0.833, 8.453, 4.316], [1.933, 0.654, 2.024], [4.525, 5.426, 0.056], [7.775, 0.271, 4.691], [0.019, 6.337, 5.69], [9.384, 1.725, 0.89], [7.11, 8.193, 9.104], [3.217, 9.931, 7.127], [8.433, 0.463, 7.467], [1.306, 6.831, 10.445], [7.3, 5.528, 10.06], [2.537, 5.596, 4.572], [4.45, 2.006, 7.179], [9.897, 1.854, 5.466], [7.288, 5.836, 2.908], [7.676, 0.25, 10.155], [6.501, 3.983, 1.462], [9.621, 6.976, 8.681], [3.542, 4.488, 6.448], [2.54, 3.475, 8.758], [7.819, 3.193, 3.836], [5.326, 10.037, 9.272], [1.723, 0.264, 4.729], [5.985, 5.083, 5.175], [1.352, 8.758, 8.51], [6.186, 9.754, 6.836], [7.616, 3.085, 9.552]], "Y": [[3.813, 1.382, 2.986], [6.723, 1.381, 8.557], [10.331, 10.388, 8.173], [4.649, 6.841, 4.625]]}}, "structure_relaxed_by_dft": {"cubic_cell_side_angstrom": 10.439, "positions_angstrom": {"Al": [[3.037, 2.707, 10.329], [3.934, 4.805, 1.618], [5.376, 1.695, 5.653], [5.679, 8.463, 7.968], [4.185, 3.68, 7.912], [3.096, 1.032, 7.805], [8.166, 6.999, 9.726], [0.662, 6.085, 9.007], [6.08, 4.163, 9.952], [2.738, 8.084, 7.615], [1.747, 6.788, 1.782], [3.947, 10.236, 10.345], [9.291, 3.051, 10.038], [8.931, 10.403, 0.935], [6.58, 9.354, 0.041], [4.501, 8.655, 2.139], [3.682, 4.021, 4.621], [1.168, 2.024, 5.299], [1.224, 8.658, 10.354], [4.148, 7.185, 10.377], [6.33, 4.169, 3.533], [9.237, 6.906, 6.899]], "Ge": [[6.465, 5.542, 6.763], [1.227, 9.668, 3.084], [7.789, 9.834, 6.185], [8.226, 2.018, 5.0], [0.426, 1.625, 1.851], [7.492, 7.739, 2.564], [0.582, 4.262, 1.938], [1.8, 5.364, 6.115], [0.873, 3.144, 8.038], [3.175, 9.69, 5.252], [7.821, 5.19, 1.32], [10.202, 7.099, 4.095]], "O": [[3.755, 3.008, 1.475], [5.84, 8.106, 3.278], [2.929, 1.027, 9.592], [10.185, 2.035, 8.821], [0.044, 4.443, 9.005], [4.177, 7.607, 8.585], [3.243, 9.196, 3.421], [3.539, 7.045, 1.868], [9.436, 4.377, 0.992], [7.649, 9.275, 1.61], [4.723, 10.383, 1.481], [2.56, 2.693, 4.449], [5.698, 4.616, 8.04], [1.096, 8.443, 1.77], [1.818, 6.33, 7.628], [2.142, 5.033, 1.682], [3.162, 7.954, 5.828], [4.585, 4.926, 3.244], [8.99, 8.579, 6.505], [10.074, 0.108, 2.591], [0.28, 6.02, 2.765], [0.306, 2.954, 3.086], [4.538, 0.354, 4.903], [8.623, 7.818, 3.924], [5.119, 2.81, 4.284], [3.027, 8.794, 0.105], [0.869, 3.853, 6.375], [8.483, 6.985, 1.088], [8.153, 5.584, 6.953], [4.806, 2.917, 9.529], [1.208, 2.886, 0.667], [10.214, 9.715, 10.285], [1.555, 1.564, 7.111], [6.93, 2.238, 6.276], [5.504, 8.063, 0.692], [5.838, 7.192, 6.623], [0.839, 8.421, 4.32], [1.946, 0.65, 2.013], [4.516, 5.405, 0.049], [7.719, 0.292, 4.661], [0.021, 6.311, 5.689], [9.363, 1.733, 0.889], [7.096, 8.193, 9.083], [3.206, 9.895, 7.117], [8.403, 0.462, 7.442], [1.309, 6.802, 10.433], [7.274, 5.533, 10.036], [2.522, 5.579, 4.535], [4.434, 2.002, 7.156], [9.876, 1.829, 5.467], [7.269, 5.83, 2.901], [7.651, 0.27, 10.132], [6.478, 3.974, 1.463], [9.598, 6.964, 8.669], [3.53, 4.482, 6.422], [2.531, 3.48, 8.734], [7.815, 3.2, 3.81], [5.299, 10.011, 9.245], [1.713, 0.259, 4.723], [5.979, 5.074, 5.157], [1.352, 8.726, 8.509], [6.152, 9.748, 6.812], [7.597, 3.095, 9.532]], "Y": [[3.843, 1.372, 2.967], [6.704, 1.398, 8.532], [10.299, 10.348, 8.145], [4.633, 6.824, 4.607]]}}, "run_times": ["melt and quench on the learned potential PET-MAD-S 1.6 (with VASP's single points, to correct its pressure), 6 runs (98 to 101 atoms): 3,896 to 9,522 s each on 4 vCPUs (AMD EPYC, Intel Xeon).", "r²SCAN+rVV10 relaxation in VASP, 6 runs (98 to 101 atoms): 420 to 1,017 s each on 16 vCPUs (AMD EPYC).", "r²SCAN response to a field in VASP, 4 runs (98 to 101 atoms): 870 to 1,689 s each on 16 vCPUs (AMD EPYC, Intel Xeon).", "r²SCAN+rVV10 force constants in VASP, 4 runs (98 to 101 atoms): 830 to 1,391 s each on 16 vCPUs (AMD EPYC, Intel Xeon).", "r²SCAN+rVV10 elastic constants in VASP, 6 runs (98 to 101 atoms): 691 to 1,602 s each on 16 vCPUs (AMD EPYC, Intel Xeon).", "HSE06 levels in VASP, 4 runs (98 to 101 atoms): 93 to 238 s each on 16 vCPUs (AMD EPYC, Intel Xeon).", "r²SCAN optical spectrum in VASP, 4 runs (98 to 101 atoms): 280 to 1,113 s each on 16 vCPUs (AMD EPYC, Intel Xeon)."]}